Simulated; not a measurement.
{"formula": "HoN", "space_group": "Fm-3m", "property": "Seebeck coefficient against doping and temperature", "of": {"carriers": "holes"}, "method": {"name": "Boltzmann equation at a constant relaxation time, on HSE06's bands without spin–orbit coupling, as our own script fitted them to its levels and r²SCAN's", "program": "Our DFT code and BoltzTraP2 26.3.1", "known_error": "In our tests on 16 doped crystals with gaps under 1 eV in r²SCAN, it missed 66 measured coefficients by 20 μV/K in the median, and nine in ten by under 70. Those tests were with spin–orbit coupling."}, "notes": ["BoltzTraP2 interpolated the bands from 184 k-points that symmetry leaves distinct, and misses further points near the edges by about 2 meV.", "Each mass is that of one parabolic band with as many holes and the same conductivity or Seebeck coefficient. Those are of the holes alone, and count the undoped crystal's own among them.", "While one sign of carrier conducts, the coefficient depends on how the relaxation time changes with energy, and not on its length. The second set of values has scattering in proportion to the density of states, which in doped crystals missed measurements by more, nearly always falling short, and sometimes had the wrong sign.", "Doping only moves the Fermi level in the static crystal's bands, which is crude at 10²¹ per cm³. Phonon drag and polarons are left out, and whether the crystal can be so doped or so heated isn't calculated.", "The remaining notes are on the crystal's structure and ground state.", "Ho is calculated as trivalent, with its 4f electrons held in the core, so their moment and levels are left out. Its PAW file is pslibrary's, regenerated with an added f projector that was set by agreement with VASP."], "caution": "Some of these results are doubtful; see the notes after them.", "structure": {"cell": {"a": 4.852}, "sites": [["Ho", "4a", 0, 0, 0], ["N", "4b", 0.5, 0.5, 0.5]], "relaxed_in": "r²SCAN", "starting_structure": "a measured one from the Crystallography Open Database"}, "values": {"net_doping_per_cm3": [1e+18, 1e+19, 1e+20, 1e+21], "seebeck_coefficient_microvolt_per_K": {"300 K": [506, 310, 135, 37], "600 K": [600, 403, 214, 79], "900 K": [431, 462, 273, 126]}, "seebeck_coefficient_with_scattering_by_density_of_states_microvolt_per_K": {"300 K": [452, 259, 96, 16], "600 K": [544, 348, 163, 32], "900 K": [159, 393, 209, 52]}, "conductivity_over_relaxation_time_1e18_per_ohm_m_s": {"300 K": [0.064, 0.64, 6.2, 54], "600 K": [0.061, 0.61, 6.0, 53], "900 K": [0.076, 0.58, 5.7, 52]}, "undoped_seebeck_coefficient_microvolt_per_K": {"600 K": -288, "900 K": -199}, "undoped_seebeck_coefficient_with_scattering_by_density_of_states_microvolt_per_K": {"600 K": -575, "900 K": -410}, "undoped_conductivity_over_relaxation_time_1e18_per_ohm_m_s": {"600 K": 0.0018, "900 K": 0.059}, "undoped_carriers_of_each_sign_per_cm3": {"600 K": 9600000000000000.0, "900 K": 3.3e+17}, "fermi_level_below_the_valence_band_top_eV": {"300 K": [-0.09, -0.02, 0.06, 0.29], "600 K": [-0.23, -0.11, 0.03, 0.28], "900 K": [-0.39, -0.22, -0.03, 0.26]}, "conductivity_mass_in_electron_masses": {"300 K": [0.44, 0.44, 0.45, 0.52], "600 K": [0.46, 0.46, 0.47, 0.53], "900 K": [0.48, 0.49, 0.49, 0.54]}, "seebeck_mass_in_electron_masses": {"300 K": [1.1, 1.1, 1.1, 1.3], "600 K": [1.1, 1.2, 1.2, 1.4], "900 K": [1.2, 1.2, 1.3, 1.6]}, "highest_power_factor_over_relaxation_time_1e10_W_per_m_K2_s": {"300 K": 11, "600 K": 33, "900 K": 82}, "doping_at_that_power_factor_per_cm3": {"300 K": 1e+20, "600 K": 1e+21, "900 K": 1e+21}, "seebeck_coefficient_at_that_power_factor_microvolt_per_K": {"300 K": 130, "600 K": 79, "900 K": 126}, "with_a_coefficient_of_at_least_100_microvolt_per_K": {"highest_power_factor_over_relaxation_time_1e10_W_per_m_K2_s": {"600 K": 33}, "doping_at_that_power_factor_per_cm3": {"600 K": 4e+20}, "seebeck_coefficient_at_that_power_factor_microvolt_per_K": {"600 K": 118}}, "gap_of_these_bands_eV": 0.89}, "ground_state": {"method": "r²SCAN", "program": "our DFT code", "energy_above_hull_meV_per_atom": 0, "magnetic_order_without_4f_moments": "none"}, "notes_on_the_results": {"notes": ["The bands are r²SCAN's, corrected by a fit to HSE06's own levels at 64 k-points. Near the edges the fit misses a point that is left out of it by about 1 meV, on average.", "The bands have a gap of 0.89 eV, against a gap of 0.41 eV in r²SCAN. The 4f electrons of Ho are held in the core. That leaves out their moments, which would scatter the carriers, and their levels, which may lie in the gap and trap them.", "Within 0.3 eV of their top, the valence bands have maxima at Γ (one valley, shared by 3 bands).", "These bands leave out spin–orbit coupling, which our DFT code can't give with the PAW files that we made to hold 4f in the core. It would change the coefficient wherever it splits or moves a band's edge, and may well split the holes', which several bands share. In VASP's r²SCAN, the bands have a gap of 0.39 eV with it, and a gap of 0.44 eV without.", "The undoped crystal's own electrons and holes change the coefficient by 10 μV/K or more up to 10¹⁸ per cm³ at 900 K, and the second set's often at heavier doping and lower temperature too. Those values hang on the gap, and on giving electrons and holes the same relaxation time.", "The undoped values hang on the gap, and the coefficient above all on the assumption that electrons and holes have the same relaxation time. At 600 K they hold only for a perfect crystal, since a real one's defects can outnumber so few carriers. At 300 K the gap is too wide for the sums to give them.", "The highest power factor is sought among the dopings of 10¹⁷ to 10²¹ per cm³ that give the coefficient the carriers' own sign, and leave the Fermi level within 0.5 eV of the gap. At 600 and 900 K it is still rising at one of those limits. At 600 K its coefficient is under 100 μV/K in size, so the carriers' own conduction of heat would leave a poor thermoelectric.", "The remaining notes are on the crystal's structure and ground state.", "In r²SCAN, a gap as narrow as this crystal's is often half the real one, or less."]}, "run_times": {"this_property": ["Our DFT code, r²SCAN single point with band energies, 7 runs (2 atoms, 9×9×9 k-mesh): from 4 s (bands at 56 k-points) to 6 s (bands at 4 k-points) on 4 vCPUs, summing to 31 s.", "Gaussian-process model of a hybrid's correction to the bands, 3 runs: 1 to 2 s each on 4 vCPUs (AMD EPYC), summing to 5 s.", "Our DFT code, HSE06 single point with band energies, 2 runs (2 atoms, 6×6×6 k-mesh, light settings): 26 s (bands at 20 k-points) and 44 s (bands at 28 k-points) on 16 vCPUs (AMD EPYC).", "BoltzTraP2, band interpolation and Boltzmann transport (2 atoms, 4 bands, 184 irreducible k-points): 25 s on 4 vCPUs (AMD EPYC).", "BoltzTraP2, band interpolation and search for valleys (2 atoms, 4 bands, 184 irreducible k-points): 30 s on 4 vCPUs (AMD EPYC).", "Together these used 25 vCPU-minutes."]}}